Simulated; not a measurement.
{"formula": "Ba12Pt5In", "space_group": "C2/m", "property": "electric field gradients and quadrupole couplings", "method": {"name": "r²SCAN+rVV10", "program": "dft", "known_error": "These runs use's own PAW data, which differ from the ground state's."}, "notes": ["The gradients are for atoms at rest. Vzz is the tensor's principal value of largest size. A coupling is the size of eQVzz/h, for the isotope's tabulated quadrupole moment Q (Stone, IAEA, INDC(NDS)-0833, 2021). A site's number counts its element's sites in the structure's order.", "Spin–orbit coupling is left out, which can move the gradients at and beside Pt and In. In our tests it moved some heavy elements' by next to nothing, and Bi's in Bi₂Se₃ by over half."], "caution": "Some of these results are doubtful; see the notes after them.", "values": {"sites": {"Ba1": {"Vzz_1e21_V_per_m2": -1.88, "asymmetry": 0.08, "isotope": "137Ba", "quadrupole_coupling_size_MHz": 10.7, "highest_NQR_line_MHz": 5.37}, "Ba2": {"Vzz_1e21_V_per_m2": 0.78, "asymmetry": 0.23, "isotope": "137Ba", "quadrupole_coupling_size_MHz": 4.46, "highest_NQR_line_MHz": 2.25}, "Ba3": {"Vzz_1e21_V_per_m2": 1.08, "asymmetry": 0.05, "isotope": "137Ba", "quadrupole_coupling_size_MHz": 6.15, "highest_NQR_line_MHz": 3.08}, "Ba4": {"Vzz_1e21_V_per_m2": -1.83, "asymmetry": 0.07, "isotope": "137Ba", "quadrupole_coupling_size_MHz": 10.4, "highest_NQR_line_MHz": 5.22}, "Pt1": {"Vzz_1e21_V_per_m2": -4.85, "asymmetry": 0.34, "Vzz_axis": "at 75° to its shortest bond (to Ba)"}, "Pt2": {"Vzz_1e21_V_per_m2": -3.53, "asymmetry": 0.47, "Vzz_axis": "along c"}, "Pt3": {"Vzz_1e21_V_per_m2": 2.16, "asymmetry": 0.14, "Vzz_axis": "at 54° to its shortest bond (to Ba)"}, "In": {"Vzz_1e21_V_per_m2": 0.87, "asymmetry": 0.65, "isotope": "115In", "quadrupole_coupling_size_MHz": 16.2, "highest_NQR_line_MHz": 2.6}}}, "structure": {"cell": {"a": 8.018, "b": 13.862, "c": 15.344, "beta": 100.25}, "sites": [["Ba", "4i", 0.1754, 0, 0.6169], ["Ba", "4i", 0.3725, 0, 0.1127], ["Ba", "8j", 0.1309, 0.1662, 0.8935], ["Ba", "8j", 0.2228, 0.3179, 0.6173], ["Pt", "2a", 0, 0, 0], ["Pt", "4g", 0, 0.3353, 0], ["Pt", "4h", 0, 0.167, 0.5], ["In", "2d", 0, 0.5, 0.5]], "relaxed_in": "r²SCAN+rVV10", "starting_structure": "a calculated one from the Alexandria database"}, "ground_state": {"method": "r²SCAN+rVV10", "program": "dft", "energy_above_hull_meV_per_atom": 53, "magnetic_order": "none", "kind_of_order_is_decided_in_this_method": false}, "notes_on_the_results": {"notes": ["By Löwdin's projections in the DFT code, Pt1's d orbitals hold 9.21 electrons, and dxy + dx²−y² − (dxz + dyz)/2 − dz² is −0.02, with z along the axis of Vzz; Pt2's d orbitals hold 9.21 electrons, and dxy + dx²−y² − (dxz + dyz)/2 − dz² is −0.02, with z along the axis of Vzz; Pt3's d orbitals hold 9.19 electrons, and dxy + dx²−y² − (dxz + dyz)/2 − dz² is +0.01, with z along the axis of Vzz. These counts move charge from anions to cations, so they compare only between sites with like neighbours, and to about 0.03 electron. A positive imbalance makes Vzz more positive, but uneven p orbitals, which aren't counted, often outweigh it.", "The gradient at Pt1, Pt2 and Pt3 is what is left of large parts that cancel.", "At Ba1, Ba2, Ba3, Ba4 and In, a coarser mesh of k-points may change the gradient by up to a quarter, or by 0.04 × 10²¹ V/m² where it is small.", "We haven't compared a gradient at Pt1, Pt2 and Pt3 with measurement, so the known error doesn't cover it."]}, "run_times": {"this_property": ["r²SCAN+rVV10 single point with electric field gradients (18 atoms, 252 k-points): 81 s on 16 vCPUs (Intel Xeon).", "r²SCAN+rVV10 single point with electric field gradients on a coarser k-mesh as a check (18 atoms, 135 k-points): 94 s on 4 vCPUs (Intel Xeon).", "r²SCAN+rVV10 single point (18 atoms, 135 k-points): 79 s on 16 vCPUs (Intel Xeon).", "Together these used 49 vCPU-minutes."]}}